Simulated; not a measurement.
{"formula": "ZrS2", "space_group": "P6_3mc", "property": "spin–orbit splittings at the band edges", "method": {"name": "r²SCAN with spin–orbit coupling", "program": "dft", "known_error": "In our tests on 11 semiconductors with no atom heavier than tellurium, r²SCAN's split-off energies were typically 5% under the measured ones (in Carrier and Wei, arXiv:cond-mat/0403409), while its gaps are usually too narrow, and its spin splittings have had only one test against measurement (Sakano et al., arXiv:1205.3005)."}, "notes": ["The bands, and so the gap, were made self-consistent with spin–orbit coupling, with no atom moved.", "Coordinates of k are in the reciprocal axes of the conventional cell.", "The remaining notes are on the crystal's structure and ground state.", "The gap in r²SCAN+rVV10 is typically 20 to 30% too narrow, by our tests."], "structure": {"cell": {"a": 3.677, "c": 11.852}, "sites": [["Zr", "2b", "1/3", "2/3", 0], ["S", "2a", 0, 0, 0.1216], ["S", "2b", "1/3", "2/3", 0.3785]], "relaxed_in": "r²SCAN+rVV10", "starting_structure": "a calculated one from the Open Quantum Materials Database"}, "values": {"r²SCAN_gap_without_the_coupling_eV": 1.3, "r²SCAN_gap_with_the_coupling_eV": 1.29, "valence_top_at": "near k = (0.06, 0.05, 0)", "conduction_bottom_at": "M", "valence_spin_splitting_meV": 1, "conduction_spin_splitting_meV": 0, "conduction_spin_splitting_coefficient_α_eV_Å": "under 0.05"}, "measured": ["Measured on ZrS2 (1T, P-3m1): band gap 1.68 eV.", "Measured on ZrS2 (P-3m1): band gap 1.68 eV (n-type).", "Measured on ZrS2 (P-3m1): band gap 1.82 eV."], "ground_state": {"method": "r²SCAN+rVV10", "program": "dft", "energy_above_hull_meV_per_atom": 0, "magnetic_order": "none"}, "notes_on_the_results": {"notes": ["Without the coupling, neither edge is a threefold level that lies clear of the other bands, so no split-off energy is given.", "Spins at the valence edge: the band's two branches lie 1.2 meV apart. The edge lies 0.187 Å⁻¹ from Γ, where time reversal makes them meet, and 17 meV higher than the band there. That is more than the splitting, so the edge has been moved by something else, and no Rashba coefficient describes it.", "Spins at the conduction edge: the band's two branches lie within 1 meV of each other. Near M they have no splitting that is linear in k, or one with a coefficient under 0.05 eV Å."]}, "run_times": {"this_property": ["r²SCAN single point, 2 runs (6 atoms): 2 s (72 k-points) and 3 s (400 k-points) on 4 vCPUs (AMD EPYC).", "r²SCAN single point with band energies, 3 runs (6 atoms, 72 k-points): from 3 s (bands at 28 k-points) to 5 s (bands at 64 k-points) on 4 vCPUs (AMD EPYC), summing to 11 s.", "r²SCAN+SOC single point with band energies (6 atoms, 72 k-points, with a search for the band edges): 27 s on 16 vCPUs (Intel Xeon).", "Together these used 8.3 vCPU-minutes."]}}